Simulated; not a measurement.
{"formula": "Na4PaNp3N8", "space_group": "R-3m", "property": "orbital make-up of the electronic states", "method": {"name": "r²SCAN, with Löwdin's projections of the states", "program": "our DFT code", "known_error": "In our tests on 61 crystals, our DFT code and VASP agreed within 0.05 eV on a centre and 1 point on a share nine times in ten, but another choice of orbitals often changes a share by 10 to 60% of itself, and typically moves a centre by 0.1 eV, or by 0.3 for an early metal's d and 0.7 for a metal's p."}, "notes": ["Our DFT code projects the states on free atoms' orbitals, made orthogonal by Löwdin's method, and our own script averages over energy, so counts and shares are approximate.", "A shell's centre is the mean energy of the middle 80% of its filled states, over all its element's atoms, and its marks are the means around their 10% and 90% points. Its count includes its share of the bonds, so a formally empty shell has one too.", "What a shell has below the lowest energy that is counted, as in the 2s bands of N, O and F, is left out, so its count can be short.", "Energies are from the Fermi level, and states are counted down to −12 eV. A shell may have gaps between its marks, so its centre is a mean and needn't be a level. Weight in a distant band can pull a mark far out, and the centre too.", "In reality the 5f states of Pa and Np are much changed by spin–orbit coupling and by correlation, which are left out, so their figures are only a rough guide.", "Densities of states are of both spins, and are converged to about 5%, except beside narrow peaks and in dips. Those at the Fermi level are averaged over about 0.1 eV, so beside a steep edge they take in its tail.", "The rest of the states lies in shells that aren't named, such as most elements' outer s, or in no orbital, as between the atoms. Most metals' empty p shells aren't projected on, so their neighbours' counts and shares take in part of that weight.", "The d shells of Pa and Np are wide enough to take in part of the neighbours' states, so their weight in the filled states and at the Fermi level can be too high.", "The remaining notes are on the crystal's structure and ground state.", "Few compounds of Pa have been made, so a missing competing phase is likelier than usual.", "A partly filled 5f shell has several states in r²SCAN, and a calculation can end in one that is up to 0.1 eV per atom above the lowest, with another gap and another ranking of the magnetic orders. In our tests, r²SCAN's volumes for metals with moments on uranium, plutonium or americium ran from 6% too small to 15% too large.", "The ground state's moments on neptunium are the spins alone, without the orbital moments that spin–orbit coupling brings. The real moments on neptunium, and their order, may be quite different, and in many such metals they vanish.", "DFT can miss strong correlation in the 5f bands of protactinium and neptunium, so the real states at the Fermi level may be quite different.", "The ground state's two gaps alone don't show whether spin–orbit coupling has inverted the bands.", "r²SCAN can give a metal moments that are too large, or that the real one lacks, and can choose the wrong order."], "caution": "The crystal's structure or ground state is in some doubt; see the notes after the results.", "values": {"filled_shells": {"Pa 6d": {"electrons_per_atom": 1.9, "centre_eV": -3.79, "lower_mark_eV": -4.8, "upper_mark_eV": -2.4}, "Pa 5f": {"electrons_per_atom": 1.5, "centre_eV": -2.53, "lower_mark_eV": -4.0, "upper_mark_eV": -1.6}, "Np 6d": {"electrons_per_atom": 1.8, "centre_eV": -3.7, "lower_mark_eV": -4.8, "upper_mark_eV": -2.3}, "Np 5f": {"electrons_per_atom": 3.7, "centre_eV": -1.75, "lower_mark_eV": -3.3, "upper_mark_eV": -0.5}, "N 2p": {"electrons_per_atom": 3.8, "centre_eV": -3.1, "lower_mark_eV": -4.5, "upper_mark_eV": -1.9}}, "states_at_the_fermi_level_per_eV_per_atom": 0.15, "mean_states_per_eV_per_atom_in_ranges_from_the_fermi_level": {"−1.5 to 0 eV": 0.25, "−0.3 to 0 eV": 0.13, "0 to 0.3 eV": 0.18, "0 to 1.5 eV": 0.85}, "shares_at_the_fermi_level_percent": {"Np 5f": 71, "N 2p": 13, "Np 6d": 7, "Pa 5f": 4, "Pa 6d": 1, "the rest": 4}, "states_at_the_fermi_level_per_eV_per_atom_of_its_element": {"Pa 6d": 0.029, "Pa 5f": 0.09, "Np 6d": 0.056, "Np 5f": 0.57, "N 2p": 0.039}}, "structure": {"cell": {"a": 7.024, "c": 16.831}, "sites": [["Na", "3a", 0, 0, 0], ["Na", "9e", 0.5, 0, 0], ["Pa", "3b", 0, 0, 0.5], ["Np", "9d", 0.5, 0, 0.5], ["N", "6c", 0, 0, 0.2277], ["N", "18h", 0.1647, 0.8353, 0.1055]], "relaxed_in": "r²SCAN", "starting_structure": "a calculated one from the Alexandria database"}, "ground_state": {"method": "r²SCAN", "program": "our DFT code", "energy_above_hull_meV_per_atom": 6, "magnetic_order": "ferromagnetic", "kind_of_order_is_decided_in_this_method": false}, "notes_on_the_results": {"notes": ["Within 1.5 eV of the Fermi level the density of states, per eV and atom and averaged over about 0.1 eV, is highest (1.91) at +1.25 eV. Within 1.5 eV of the Fermi level it is lowest (0.058) at −0.85 eV.", "The remaining notes are on the crystal's structure and ground state.", "The magnetic order is undecided, since the lowest states are too close to rank with confidence.", "The ground state's bands, in r²SCAN, touch or overlap only slightly, and that functional can close a real gap."]}, "run_times": {"this_property": ["Our DFT code, r²SCAN single point with density of states (16 atoms, 6×6×6 k-mesh, 12×12×12 k-mesh for the density of states, spin-polarised): 63 s on 16 vCPUs (Intel Xeon)."]}}